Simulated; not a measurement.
{"formula": "Sc4Se2S", "space_group": "Cmmm", "property": "Bader charges", "method": {"name": "r²SCAN, with Bader's analysis of the density", "program": "our DFT code", "known_error": "In our tests on over 100 crystals, our DFT code's and VASP's mean charges of an element differed by 0.01 e in the median, and by about 0.3 e at most, in perchlorates, where our DFT code's match a calculation with all the electrons."}, "notes": ["Sites are numbered by element in the order of the structure's list, and are given only where an element's atoms differ by 0.05 e or more.", "A Bader charge is not an oxidation state: in a salt it's usually smaller, and in an alloy it also counts how the atoms share the space.", "Our own script averages the atoms' charges, and gives any maximum of the density on a bond between two like atoms of a non-metal or metalloid to those atoms.", "Electrons between the atoms, as in an electride, count as an atom's unless the density has a maximum there."], "values": {"mean_charges_e": {"Sc": 1.34, "Se": -1.79, "S": -1.76}, "charges_of_unlike_sites_e": {"Sc1": 1.24, "Sc2": 1.43}, "mean_basin_volumes_Å3": {"Sc": 15.5, "Se": 30.2, "S": 25.8}}, "structure": {"cell": {"a": 7.479, "b": 10.537, "c": 3.76}, "sites": [["Sc", "4g", 0.2598, 0, 0], ["Sc", "4j", 0, 0.2568, 0.5], ["Se", "4e", 0.25, 0.25, 0], ["S", "2c", 0.5, 0, 0.5]], "relaxed_in": "r²SCAN", "starting_structure": "a calculated one from the Alexandria database"}, "ground_state": {"method": "r²SCAN", "program": "our DFT code", "energy_above_hull_meV_per_atom": 96, "magnetic_order": "none"}, "run_times": {"this_property": ["Our DFT code, r²SCAN single point with Bader charges (7 atoms, 600 k-points): 23 s on 4 vCPUs (AMD EPYC)."]}}